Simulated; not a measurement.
{"formula": "Sr4Ni3Bi8", "space_group": "P-4m2", "property": "electric field gradients and quadrupole couplings", "method": {"name": "r²SCAN+rVV10", "program": "our DFT code", "known_error": "In our tests on 74 crystals, 83 quadrupole couplings of various elements lay typically 10% from the measured ones, and within 25% four times in five, though small ones can be far off."}, "notes": ["The gradients are for atoms at rest. Vzz is the tensor's principal value of largest size. A coupling is the size of eQVzz/h, for the isotope's tabulated quadrupole moment Q (Stone, IAEA, INDC(NDS)-0833, 2021, and for Bi arXiv:2503.19488). A site's number counts its element's sites in the structure's order. The gradients are calculated with harder PAW data than usual, which can change the gradients at elements other than Bi by about a tenth.", "Spin–orbit coupling is left out, which can move the gradients at and beside Bi. In our tests it moved some heavy elements' by next to nothing, and Bi's in Bi₂Se₃ by over half."], "caution": "Some of these results are doubtful; see the notes after them.", "values": {"sites": {"Sr1": {"Vzz_1e21_V_per_m2": -1.81, "asymmetry": 0.23, "isotope": "87Sr", "quadrupole_coupling_size_MHz": 13.4, "highest_NQR_line_MHz": 2.22}, "Sr2": {"Vzz_1e21_V_per_m2": -1.64, "asymmetry": 0.01, "isotope": "87Sr", "quadrupole_coupling_size_MHz": 12.1, "highest_NQR_line_MHz": 2.01}, "Ni1": {"Vzz_1e21_V_per_m2": 0.38, "asymmetry": 0.0, "isotope": "61Ni", "quadrupole_coupling_size_MHz": 1.47, "highest_NQR_line_MHz": 0.735}, "Ni2": {"Vzz_1e21_V_per_m2": 0.55, "asymmetry": 0.0, "isotope": "61Ni", "quadrupole_coupling_size_MHz": 2.14, "highest_NQR_line_MHz": 1.07}, "Ni3": {"Vzz_1e21_V_per_m2": -1.14, "asymmetry": 0.0, "isotope": "61Ni", "quadrupole_coupling_size_MHz": 4.46, "highest_NQR_line_MHz": 2.23}, "Bi1": {"Vzz_1e21_V_per_m2": -87.3, "asymmetry": 0.04, "Vzz_axis": "along c", "isotope": "209Bi", "quadrupole_coupling_size_MHz": 891, "highest_NQR_line_MHz": 148}, "Bi2": {"Vzz_1e21_V_per_m2": -91.9, "asymmetry": 0.02, "Vzz_axis": "along c", "isotope": "209Bi", "quadrupole_coupling_size_MHz": 937, "highest_NQR_line_MHz": 156}, "Bi3": {"Vzz_1e21_V_per_m2": -31.0, "asymmetry": 0.76, "Vzz_axis": "at right angles to c", "isotope": "209Bi", "quadrupole_coupling_size_MHz": 317, "highest_NQR_line_MHz": 50.2}, "Bi4": {"Vzz_1e21_V_per_m2": 17.2, "asymmetry": 0.03, "Vzz_axis": "along c", "isotope": "209Bi", "quadrupole_coupling_size_MHz": 175, "highest_NQR_line_MHz": 29.2}}}, "structure": {"cell": {"a": 4.557, "c": 20.895}, "sites": [["Sr", "2g", 0, 0.5, 0.1209], ["Sr", "2g", 0, 0.5, 0.6195], ["Ni", "1a", 0, 0, 0], ["Ni", "1b", 0.5, 0.5, 0], ["Ni", "1c", 0.5, 0.5, 0.5], ["Bi", "2e", 0, 0, 0.2487], ["Bi", "2f", 0.5, 0.5, 0.2512], ["Bi", "2g", 0, 0.5, 0.4465], ["Bi", "2g", 0, 0.5, 0.9389]], "relaxed_in": "r²SCAN+rVV10", "starting_structure": "a calculated one from the Alexandria database"}, "ground_state": {"method": "r²SCAN+rVV10", "program": "our DFT code", "energy_above_hull_meV_per_atom": 94, "magnetic_order": "none"}, "notes_on_the_results": {"notes": ["By Löwdin's projections, Bi1's p orbital along the axis of Vzz holds 1.40 electrons, and the two across it 0.97 each on average; Bi2's p orbital along the axis of Vzz holds 1.41 electrons, and the two across it 0.96 each on average; Bi3's p orbital along the axis of Vzz holds 1.24 electrons, and the two across it 1.17 each on average. These counts move charge from anions to cations, so they compare only between sites with like neighbours, and to about 0.03 electron. In our tests such counts followed large changes of a gradient, but not always those of about 10%.", "The gradient at Ni1, Ni2 and Ni3 is less sure than the known error says. In our repeats of gradients over 0.3 × 10²¹ V/m² that passed our other checks, our DFT code's and VASP's sizes differed by over a quarter at 17 of 48 sites of Ni and 12 of 44 of Ir, against 4% of all others.", "At Sr1, Sr2, Ni1, Ni2 and Ni3, a coarser mesh of k-points may change the gradient by up to a quarter, or by 0.04 × 10²¹ V/m² where it is small."]}, "run_times": {"this_property": ["Our DFT code, r²SCAN+rVV10 single point with electric field gradients, 2 runs (15 atoms, 800 eV cutoff): 2.4 min (484 k-points) and 2.7 min (256 k-points) on 16 vCPUs (Intel Xeon).", "Our DFT code, r²SCAN+rVV10 single point (15 atoms, 256 k-points): 72 s on 16 vCPUs (Intel Xeon).", "Together these used 1.7 vCPU-hours."]}}